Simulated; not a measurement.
{"formula": "NiRh6Pt5", "space_group": "Immm", "property": "plasma frequency and Fermi velocity", "method": {"name": "r²SCAN", "program": "The DFT code and BoltzTraP2 26.3.1", "known_error": "In our tests on 28 metals, its plasma frequencies missed the measured ones by 13% in the median and were mostly too high, most of all in the magnets Fe and FeSn, at 1.7 and 2.6 times the measured."}, "notes": ["The sums over the Fermi surface are at 300 K, without spin–orbit coupling. The plasma frequency is Drude's, unscreened. All electrons are taken to have one mean free path λ, which isn't calculated. Correlations that make electrons heavier are left out.", "These are the figures of the magnetic order that is given, and can change much with that order.", "The remaining notes are on the crystal's structure and ground state.", "r²SCAN can give a metal moments that are too large, or that the real one lacks, and can choose the wrong order."], "caution": "Some of these results are doubtful; see the notes after them.", "structure": {"cell": {"a": 3.839, "b": 7.723, "c": 11.508}, "sites": [["Ni", "2a", 0, 0, 0], ["Rh", "4h", 0, 0.2565, 0.5], ["Rh", "8l", 0, 0.2465, 0.1651], ["Pt", "2d", 0.5, 0, 0.5], ["Pt", "4i", 0, 0, 0.3347], ["Pt", "4j", 0.5, 0, 0.1625]], "relaxed_in": "r²SCAN", "starting_structure": "a calculated one from the Alexandria database"}, "values": {"plasma_frequency_eV": 5.88, "rms_fermi_velocity_1e5_m_per_s": 3.72, "resistivity_times_mean_free_path_1e-16_ohm_m2": 5.94, "lowest_plasma_frequency_eV": 5.79, "highest_plasma_frequency_eV": 5.97, "resistivity_times_mean_free_path_along_best_axis_1e-16_ohm_m2": 5.66, "resistivity_times_mean_free_path_along_worst_axis_1e-16_ohm_m2": 6.13, "spin_polarisation_of_current_percent": -31}, "ground_state": {"method": "r²SCAN", "program": "dft", "energy_above_hull_meV_per_atom": 29, "magnetic_order": "ferromagnetic"}, "notes_on_the_results": {"notes": ["The plasma frequency is 5.97 eV along a, 5.87 along c and 5.79 along b, with a root mean square of 5.88.", "The resistivity times λ is 5.66 × 10⁻¹⁶ Ω m² along a, 6.04 along c and 6.13 along b, with a harmonic mean of 5.94.", "The mean plasma frequency is 3.45 eV for the majority spin and 4.76 eV for the minority spin, which add in squares. In these sums the two spins have 0.69 and 0.66 states per eV and atom, with root-mean-square velocities of 3.05 and 4.30 × 10⁵ m/s. With one relaxation time, the current's spin polarisation is 31%, in favour of the minority spin.", "These figures aren't quite converged: between the two densest k-meshes that were used, the lowest, the middle and the highest plasma frequency differ by 0.22, 0.21 and 0.21 eV, and their root mean square by 4%.", "A check of the slopes at some points suggests that the interpolation makes the plasma frequency about 4% too low."]}, "run_times": {"this_property": ["r²SCAN single point with band energies, 54 runs (12 atoms, 540 k-points, spin-polarised): from 20 s (bands at 78 k-points) to 2.4 min (bands at 373 k-points) on 16 vCPUs, summing to 73 min.", "BoltzTraP2, band interpolation and Boltzmann transport, 4 runs (12 atoms): from 9 s (27 bands, 78 irreducible k-points) to 25 s (28 bands, 1,319 irreducible k-points) on 4 vCPUs (AMD EPYC), summing to 58 s.", "BoltzTraP2, band interpolation and Boltzmann transport, 2 runs (12 atoms, 28 bands): 62 s (3,789 irreducible k-points) and 7.7 min (11,197 irreducible k-points) on 32 vCPUs (Intel Xeon).", "Together these used 24 vCPU-hours."]}}